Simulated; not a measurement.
{"film": "RuSi", "face": "CsCl-type RuSi(110)", "precursor": "RuH2(PF3)4", "co_reactants": ["SiH4"], "about": "A calculated cycle of thermal atomic layer deposition (ALD), in growth on one face of the film itself, so it says nothing of nucleation on another material. Its values are calculated, and use a measurement only where they say so. The precursor and the process may never have been tried, and volatility wasn't calculated. * marks an adsorbed species, (g) a gas and (s) a solid. Formulas show which atoms are joined, and no multiple bonds.", "caveat": "In rev-vdW-DF2's tests of this slab with Cl, CO and an adatom, a finer k-mesh than the energies' moved an energy of adsorption by up to 0.03 eV (1.5%), a wider cell (where the site was the same) by 0.02 eV (1.1%), and more held layers by 0.04 eV (2.2%), where the percentages are of those energies' mean size. The film is taken to be this form of the crystal, though it may grow in another, or be amorphous.", "series": ["Thermal ALD on CsCl-type RuSi(110) with SiH4, in which the metal's precursor changes", "Thermal ALD on CsCl-type RuSi(110) from RuH2(PF3)4, in which the co-reactant changes", "Thermal ALD from RuH2(PF3)4 and SiH4, in which the film or its face changes"], "conditions": "RuH2(PF3)4 at 10 Pa for 2 s, then SiH4 at 100 Pa for 10 s, each followed by 5 s in vacuum.", "method": {"slab": "The slab was cut from the crystal at rev-vdW-DF2's lattice (a = 2.931 Å), and is 6.3 Å thick, with its lowest 50% of atoms held and Ru and Si outermost. In rev-vdW-DF2 it had the lowest surface energy of 8 endings of 5 low-index faces that aren't polar, each in its smallest cell, at chemical potentials midway between those of the film's equilibria with its two neighbouring solids.", "dft": "Plane-wave PAW DFT in our DFT code. Each adsorbed fragment and each step was calculated alone on a slab about 11 to 14 Å wide. Learned potentials proposed poses and paths, and rev-vdW-DF2 gave the structures and the adsorbates' harmonic vibrations. r²SCAN+rVV10, optB88-vdW and RPBE are single points on those. optB88-vdW is close kin to rev-vdW-DF2, so their agreement shows little. RPBE has no dispersion, and can leave a molecule unbound on those structures, which acts as a false barrier to its landing, so its kinetics means little for bulky precursors.", "network": "The steps were listed by rule: the loss of each ligand, the scissions of small fragments, chosen transfers of H and of ligands, and the ways to volatile products. A step outside that list may be faster. A metal complex or silane that any of our cycles doses is taken only in the pose in which it lands, even where a step makes it on the face. Some have a form that is lower by 0.2 to about 2 eV, so such a step can be far too slow.", "rates": "Harmonic transition-state theory, on the adsorbates' own modes less a saddle's lowest, with those under 50 cm⁻¹ raised to that, and ideal gases with their full entropy. There's no tunnelling, and equivalent paths count once. Diffusion and a molecule's landing in its adsorbed state are assumed to have no barrier. An atom joins or leaves a solid, with no barrier, as a bare adatom. On a flat face a lone one usually lies well above the solid, so the last ligand may leave more easily at a real step or island. A metal atom can also do so with one of the face's O, as at a kink, and in a further run with one halogen. Either can give etching, which may or may not be real. Where DFT's layers of a compound film's own elements, or of Al or Zn, gather into islands, atoms also pass straight between those and the solids, which can speed etching as well as growth, though a step's values are a lone adatom's. Other atoms first have to leave theirs.", "simulation": "Our own mean-field rate equations, with 15 sites a nm² and nothing fitted to measurements, ran from the clean face for up to 100 cycles. Residues can go on building up for thousands, so even a growth that isn't marked as still changing may later fall, or stop. By-products never return, one with a metal, Si or B but no C or H leaves no faster than its vapour pressure in that functional allows (where it isn't also a reactant, and the calculated solids and 100 Pa of O2 can make it up; RPBE's is often many powers of ten above the others', and can give false etching), and the face keeps its structure. In a cycle, residues stay on top and block the face, and a solid that their chemical potentials favour is only noted. The precursor was also run by itself, on the steps that all its cycles on this face share, and once more with its metal's carbides, nitrides, oxides and phosphides free to grow and one atomic layer of the film within reach. Any carbon of its own can also become graphite, with no barrier, in a third such run, and in no other. In those three its own O, and its N except on a nitride, are crowded as its other fragments are. No other solid has a surface of its own, so the model can miss the growth of an oxide that ends a real window. The cycles ended sooner only where they repeated exactly, or were very slow to integrate. Any others are marked as still changing if their deposit varied by over 5% plus 0.005 atoms a nm² in the last 30, unless they swing. A swing's mean can depend on the time steps. The metal and each calculated compound of the film's two elements can grow, with no barrier to nucleation or to mixing, though a bare metal atom reaches a compound only through its pure solid, and one atomic layer of the earlier film can react in each cycle, or in the whole of a reactant's run by itself. Many windows rest on that depth. Si or B that nothing takes up stays adsorbed, so its dose limits itself by assumption. Bare foreign adatoms that are under 1e-20 a site name no solid, unless the face also holds islands of them, or bare carbon chains.", "crowding": "A fragment's binding weakens as in DFT's layers of it, or of one with the same two or more atoms other than H, and steeply beyond the densest, which a small cell can make too sharp for a large ligand. Any other, and NH3, is raised by the layer's spreading pressure times its van der Waals footprint, and if it's volatile by at most its binding. Any attraction in DFT's layers is left out, unless single atoms gather into islands. A gas with a calculated vapour pressure counts as volatile above 1e-4 Pa, a sharp switch that can itself start or stop the growth. Only this cycle's own layers lend their curves, so another cycle on this face may crowd the same fragment differently. A molecule that may lie on top of the layer takes almost no room, so one that evaporates slowly can pile up past a layer. A metal complex's saddle is raised as its reactants are, and any other by the mean of its two sides. There are no hydrogen bonds between unlike species, so NH3 and H2O are hindered too much. In 5678 of our rev-vdW-DF2 calculations of a fragment or a saddle in a layer of another, made after this rule was chosen, the mean rise was 0.52 eV, and 0.80 eV by this rule, whose mean error was 0.50 eV (77% of the rises' mean size). 40% of those layers were of O, CO, Cl or F, and 75% on pure metals. A full layer can jam, since a step's products need their whole size in it, which can give a false lack of growth. Growth can be very sensitive to those sizes: making one residue 7% smaller cut one cycle's a hundredfold, and giving fragments that differ only in H their own sizes, in place of one, moved some onsets by over 200 K, in several functionals alike. The model also assumes that H crowds only H, that bare metal atoms crowd only each other, that a co-reactant's own O, N, halogen, Si, B, Al or Zn species crowd only each other (but for O beside a halide or oxide precursor), and that all the rest crowd each other. In DFT's layers those groups do crowd each other. The assumption stands in for a real layer's defects and for reactions on top of it, so the groups' amounts can add up to more than a real face holds. One further run has a single group."}, "checks_against_measurements": ["This model missed our pass mark against published processes (70% of each outcome right, and temperatures within 50 K, better than guessing their median and 75% in order). So did an earlier version, whose cases guided its changes. It ran at its own doses, on flat faces, and is fitted to no case, but wasn't built blind to any. Growth counted, self-limited or not, at any temperature that the paper tried, unless one foreign solid stayed favoured. The figures are rev-vdW-DF2's. Its new cases are too few for a pass. Of 6 processes that grew the metal, it grew it in 3, but all of those are just old cases with one more dose. In 6 that grew an oxide or a nitride, it grew no metal, but nothing else either. For 7 precursors, its temperatures of decomposition were a mean 219 K from the published ones (42% of the absolute temperature; +162 K with its sign), or 120 K (23%; +40 K) if their carbon can become graphite, against 85 K for guessing their median. Many of the published ones are only upper bounds, and one is disputed. On the old cases, which are no test of the changes, it grew the metal in 19 of the 24 that did (RPBE in 4, and rev-vdW-DF2 in 2 if every adsorbate crowds every other), and wrongly in 3 of the 11 that didn't. It was off by 78 K (16%; +58 K) in 18 lowest reported temperatures of growth, against 47 K for guessing, and by 267 K (50%; +255 K) in 8 of decomposition, or 126 K (24%; +37 K) with graphite, against 86 K. Temperatures outside 50 to 650 °C count as those ends, and without graphite 9 of the 15 precursors didn't decompose below 650 °C. Most of the processes that grew the metal burn the ligands of Ru, Rh or Ir, and none confirms the model's growth from a chloride, or of a silicide or an aluminide.", "Against the tabulated enthalpies of 26 whole reactions of 12 precursors (halides, carbonyls and RuO₄), for each molecule of precursor, the mean absolute error was 1.57 eV (47% of the mean size) in rev-vdW-DF2, 1.59 (47%) in r²SCAN+rVV10, 1.94 (57%) in optB88-vdW and 1.76 (52%) in RPBE. Every one was too far uphill in every method, so the methods' spread doesn't show this error. VASP repeated three of them in all but RPBE, and was a further 0.05 to 0.36 eV uphill (2% to 13% of the error). In rev-vdW-DF2, 93 differences between them of over 0.3 eV (5.1 on average) were 15% off, and 95% had the right sign. So rev-vdW-DF2 missed our pass mark (0.5 eV and 15%). For 3 that burn two precursors' ligands, the mean absolute error was 5.53 eV (8.9% of the mean size) in rev-vdW-DF2, 4.46 (7.1%) in r²SCAN+rVV10, 5.67 (9.1%) in optB88-vdW and 4.88 (7.8%) in RPBE. So rev-vdW-DF2 missed our pass mark (the same).", "Against 15 barriers of small molecules on Ru, Rh, Ir and NiAl, derived from measurements (three are those of functionals that match molecular beams, one of them RPBE), the mean absolute error was 0.41 eV (46% of the mean size) in rev-vdW-DF2, 0.50 (55%) in r²SCAN+rVV10, 0.35 (39%) in optB88-vdW and 0.16 (18%) in RPBE. On average rev-vdW-DF2 put the 7 from the gas 0.56 eV (77%) too low, the 5 splittings on the surface 0.29 eV (31%) too low and the 3 recombinations 0.28 eV (22%) too high. In rev-vdW-DF2, 29 differences between them of over 0.2 eV (0.87 on average) were 58% off, and 86% had the right sign. So rev-vdW-DF2 missed our pass mark (0.2 eV and 25%, with differences under 50% off and 85% right in sign). RPBE met it. Trends between faces are barely tested. No measured case had a halogen, a precursor or a large ligand, or was on Mo or a silicide.", "Against 9 binding energies of H, O and small molecules on Ru, Rh and Ir, derived from measurements, the mean absolute error was 0.33 eV (29% of the mean size) in rev-vdW-DF2, 0.49 (43%) in r²SCAN+rVV10, 0.33 (29%) in optB88-vdW and 0.29 (25%) in RPBE. In rev-vdW-DF2, all of them were too strong. RPBE's error is mostly that of NH₃ and two alkanes, which it binds too weakly or not at all. In rev-vdW-DF2, 7 differences between them of over 0.2 eV (0.61 on average) were 25% off, and 100% had the right sign. So rev-vdW-DF2 missed our pass mark (0.2 eV and 25%, with differences under 50% off and 85% right in sign). Trends between faces are barely tested. No measured case had a halogen, a precursor or a large ligand, or was on Mo or a compound."], "this_network": {"fragments": 42, "steps": {"with a saddle": 47, "with no saddle on their lowest proposed path": 3, "with an estimated top": 4, "dropped, since a fragment of theirs falls apart by itself": 1}, "layers": 9}, "how_steps_are_given": "Each functional's list is the reaction energy and the barrier (electronic, in eV), and log10 of the rate constant per second at 200, 300 and 400 °C. All are for the bare face, and count from reactants that lie apart, so crowding changes them. A rate is the constant times each reactant's coverage, and a landing's is for one site at its dose's pressure. The bonds and the prefactor are rev-vdW-DF2's, and the prefactor goes with the electronic barrier at 300 °C. The lists of fastest steps rank only scissions, chosen transfers and desorption, and not additions or most other reverse steps, which may be faster.", "cycle": {"simulation": "rev-vdW-DF2's at 150 °C", "outcome": "unlimited growth, off the film's composition, with solid SiP favoured", "its last cycle's balance for each Ru atom, to two figures, without traces but with side reactions, which an endless supply of gas can make huge": "0.99 RuH2(PF3)4(g) + 1.5 SiH4(g) → 0.5 Ru2Si3(s) + 4 PF3(g) + 4.1 H2(g)", "route": "One closed route along that cycle's net flows, for one unit of Ru2Si3. Others run beside it, so its net reaction needn't be the balance.", "net": {"reaction": "2 RuH2(PF3)4(g) + 3 SiH4(g) → Ru2Si3(s) + 8 PF3(g) + 8 H2(g)", "electronic energy, and free energy at 200, 300 and 400 °C with each gas at 1 bar, in eV": {"rev-vdW-DF2": [0.65, -7.27, -8.76, -10.25], "r²SCAN+rVV10": [2.7, -5.23, -6.71, -8.2], "optB88-vdW": [1.09, -6.83, -8.32, -9.8], "RPBE": [0.34, -7.58, -9.07, -10.55]}, "agreement": "The functionals agree on the sign at 300 °C, where they differ by up to 2.36 eV, or 29% of its mean size.", "by_other_methods": {"about": "Enthalpy at 298 K, partly from measurement. The gases and the solid's free atoms are in each method, in Gaussians, with rev-vdW-DF2's vibrations. The atoms condense by their elements' measured enthalpies of sublimation (CRC Handbook, 2000), and a compound forms from its elements in rev-vdW-DF2. It has no spin–orbit coupling, whose lowering of a heavy atom would put deposition further downhill. No rate or simulation uses it. Against the tabulated enthalpies of 12 reductions of gaseous halides and oxides by H₂, the mean absolute error was 0.46 eV (20% of the mean size) in ωB97M-V, 0.55 (23%) in ωB97M(2) and 0.35 (15%) in CCSD(T). So ωB97M-V missed our pass mark (0.5 eV and 15%). On the 26 reactions by which the slabs' methods were checked, the mean absolute error was 0.72 eV (21% of the mean size) in ωB97M-V, 0.85 (25%) in ωB97M(2) and 0.32 (9.4%) in CCSD(T). On the 3 that burn ligands, the mean absolute error was 1.68 eV (2.7% of the mean size) in ωB97M-V, 1.68 (2.7%) in ωB97M(2) and 0.32 (2.1%) in CCSD(T) (on the 1 that gave a value). No scored case had Rh or Ir.", "enthalpy_at_25_°C_eV": {"CCSD(T)": 0.73, "ωB97M-V": 0.35, "ωB97M(2)": 1.57}}}, "doses": [{"dose": "RuH2(PF3)4", "sum": "2 RuH2(PF3)4(g) → 2 Ru(PF3)2* + 4 PF3(g) + 2 H2(g)", "steps": [{"step": "RuH2(PF3)4(g) → RuH2(PF3)4*", "times": "2", "rev-vdW-DF2": [-0.84, 0.0, 3.6, 3.5, 3.5], "r²SCAN+rVV10": [-1.14, 0.0, 3.6, 3.5, 3.5], "optB88-vdW": [-0.97, 0.0, 3.6, 3.5, 3.5], "RPBE": [0.96, 0.96, -12.5, -10.6, -9.2]}, {"step": "RuH2(PF3)4* → RuH2(PF3)3* + PF3*", "times": "2", "rev-vdW-DF2": [-2.18, 0.16, 11.4, 11.7, 11.9], "r²SCAN+rVV10": [-2.22, 0.23, 10.7, 11.1, 11.4], "optB88-vdW": [-2.11, 0.16, 11.4, 11.7, 11.9], "RPBE": [-2.24, 0.25, 10.4, 10.9, 11.2], "bonds_at_the_saddle": "Ru–P 2.96 Å", "log10_prefactor": 13.1}, {"step": "RuH2(PF3)3* → RuH(PF3)3* + H*", "times": "2", "rev-vdW-DF2": [-0.28, 0.36, 9.7, 10.3, 10.8], "r²SCAN+rVV10": [-0.41, 0.3, 10.3, 10.8, 11.2], "optB88-vdW": [-0.23, 0.41, 9.1, 9.9, 10.4], "RPBE": [-0.09, 0.48, 8.3, 9.2, 9.8], "bonds_at_the_saddle": "Ru–H 2.24 Å", "log10_prefactor": 13.4}, {"step": "RuH(PF3)3* → RuH(PF3)2* + PF3*", "times": "2", "rev-vdW-DF2": [-0.08, 0.85, 3.4, 5.0, 6.1], "r²SCAN+rVV10": [-0.06, 0.99, 1.9, 3.7, 5.0], "optB88-vdW": [-0.04, 0.82, 3.7, 5.3, 6.3], "RPBE": [-0.16, 0.93, 2.6, 4.3, 5.5], "bonds_at_the_saddle": "Ru–P 2.47 Å", "log10_prefactor": 12.5}, {"step": "RuH(PF3)2* → Ru(PF3)2* + H*", "times": "2", "rev-vdW-DF2": [0.27, 0.59, 7.4, 8.4, 9.2], "r²SCAN+rVV10": [0.31, 0.66, 6.6, 7.8, 8.6], "optB88-vdW": [0.25, 7.2, 8.3, 9.0], "RPBE": [0.31, 0.62, 7.1, 8.2, 8.9], "bonds_at_the_saddle": "Ru–H 2.87 Å", "log10_prefactor": 13.6}, {"step": "PF3* → PF3(g)", "times": "4", "rev-vdW-DF2": [1.55, 1.55, 1.0, 3.7, 5.5], "r²SCAN+rVV10": [1.89, 1.89, -2.5, 0.8, 3.1], "optB88-vdW": [1.53, 1.53, 1.3, 3.9, 5.7], "RPBE": [0.98, 0.98, 7.2, 8.8, 9.9], "log10_prefactor": 17.4}, {"step": "2 H* → H2*", "times": "2", "rev-vdW-DF2": [0.1, 0.2, 10.9, 11.2, 11.5], "r²SCAN+rVV10": [0.07, 0.17, 11.2, 11.5, 11.7], "optB88-vdW": [0.12, 0.24, 10.4, 10.8, 11.2], "RPBE": [0.05, 0.16, 11.3, 11.6, 11.8], "bonds_at_the_saddle": "H–H 1.32 Å", "log10_prefactor": 12.9}, {"step": "H2* → H2(g)", "times": "2", "rev-vdW-DF2": [0.35, 0.35, 11.5, 12.1, 12.4], "r²SCAN+rVV10": [0.48, 0.48, 10.1, 10.9, 11.4], "optB88-vdW": [0.26, 0.26, 12.5, 12.8, 13.1], "RPBE": [0.13, 0.13, 13.0, 13.1, 13.1], "log10_prefactor": 15.1}]}, {"dose": "SiH4", "sum": "2 Ru(PF3)2* + 3 SiH4(g) → Ru2Si3(s) + 4 PF3(g) + 6 H2(g)", "steps": [{"step": "SiH4(g) → SiH4*", "times": "3", "rev-vdW-DF2": [-1.57, 0.0, 5.2, 5.1, 5.1], "r²SCAN+rVV10": [-1.78, 0.0, 5.2, 5.1, 5.1], "optB88-vdW": [-1.37, 0.0, 5.2, 5.1, 5.1], "RPBE": [-0.94, 0.0, 5.2, 5.1, 5.1]}, {"step": "SiH4* → SiH3* + H*, with no saddle by assumption", "times": "3", "note": "Many starts of SiH4* fell apart as they relaxed on the learned potential PET-MAD, so the simulation lets it split and rejoin with no saddle, beside any path that has one. DFT didn't test that.", "reaction_energy_eV": {"rev-vdW-DF2": 0.0, "r²SCAN+rVV10": 0.05, "optB88-vdW": -0.03, "RPBE": 0.03}}, {"step": "SiH3* → SiH2* + H*", "times": "3", "rev-vdW-DF2": [0.3, 7.8, 8.9, 9.6], "r²SCAN+rVV10": [0.36, 0.72, 6.7, 7.9, 8.8], "optB88-vdW": [0.3, 0.64, 7.5, 8.6, 9.4], "RPBE": [0.33, 0.67, 7.2, 8.4, 9.2], "bonds_at_the_saddle": "Si–H 3.53 Å", "log10_prefactor": 14.2}, {"step": "SiH2* → SiH* + H*", "times": "3", "rev-vdW-DF2": [0.11, 0.44, 9.3, 10.0, 10.5], "r²SCAN+rVV10": [0.06, 0.43, 9.4, 10.1, 10.6], "optB88-vdW": [0.2, 0.55, 8.2, 9.1, 9.7], "RPBE": [0.21, 0.57, 8.0, 9.0, 9.6], "bonds_at_the_saddle": "Si–H 3.46 Å", "log10_prefactor": 13.9}, {"step": "SiH* → Si* + H*", "times": "3", "rev-vdW-DF2": [0.17, 0.42, 9.6, 10.3, 10.8], "r²SCAN+rVV10": [0.28, 0.58, 8.0, 9.0, 9.7], "optB88-vdW": [0.19, 0.46, 9.2, 9.9, 10.5], "RPBE": [0.26, 0.51, 8.6, 9.5, 10.1], "bonds_at_the_saddle": "Si–H 2.82 Å", "log10_prefactor": 14.0}, {"step": "Ru(PF3)2* + H* → RuH(PF3)2*", "times": "2", "rev-vdW-DF2": [-0.27, 0.32, 9.7, 10.2, 10.6], "r²SCAN+rVV10": [-0.31, 0.35, 9.4, 9.9, 10.4], "optB88-vdW": [-0.25, 0.35, 9.3, 9.9, 10.3], "RPBE": [-0.31, 0.31, 9.8, 10.3, 10.7], "bonds_at_the_saddle": "Ru–H 2.87 Å", "log10_prefactor": 13.0}, {"step": "RuH(PF3)2* → RuH(PF3)* + PF3*", "times": "2", "rev-vdW-DF2": [0.09, 0.99, 2.3, 4.1, 5.4], "r²SCAN+rVV10": [0.11, 1.15, 0.6, 2.7, 4.2], "optB88-vdW": [0.11, 0.97, 2.6, 4.4, 5.6], "RPBE": [0.09, 1.17, 0.4, 2.6, 4.1], "bonds_at_the_saddle": "Ru–P 2.47 Å", "log10_prefactor": 12.9}, {"step": "PF3* → PF3(g)", "times": "4", "values": "as above"}, {"step": "RuH(PF3)* + H* → RuH2(PF3)*", "times": "2", "rev-vdW-DF2": [-0.2, 0.31, 9.8, 10.3, 10.6], "r²SCAN+rVV10": [-0.23, 0.36, 9.3, 9.8, 10.3], "optB88-vdW": [-0.19, 0.33, 9.6, 10.1, 10.5], "RPBE": [-0.24, 0.34, 9.4, 10.0, 10.4], "bonds_at_the_saddle": "Ru–H 2.10 Å", "log10_prefactor": 13.0}, {"step": "RuH2(PF3)* → RuH2* + PF3*", "times": "2", "note": "Its lowest proposed path had no saddle. Any further barrier is the height of a pose on that path over the lowest one.", "rev-vdW-DF2": [0.16, 6.7, 8.0, 8.8], "r²SCAN+rVV10": [0.2, 0.63, 6.5, 7.8, 8.7], "optB88-vdW": [0.18, 0.6, 6.8, 8.1, 8.9], "RPBE": [0.29, 0.78, 4.9, 6.5, 7.6], "log10_prefactor": 13.3}, {"step": "RuH2* → RuH* + H*", "times": "2", "rev-vdW-DF2": [0.4, 0.51, 8.0, 8.9, 9.5], "r²SCAN+rVV10": [0.43, 0.55, 7.6, 8.6, 9.3], "optB88-vdW": [0.39, 0.51, 8.0, 8.9, 9.5], "RPBE": [0.38, 0.51, 7.9, 8.9, 9.5], "bonds_at_the_saddle": "Ru–H 2.45 Å", "log10_prefactor": 13.4}, {"step": "RuH* → Ru* + H*", "times": "2", "rev-vdW-DF2": [0.25, 0.46, 8.7, 9.4, 10.0], "r²SCAN+rVV10": [0.07, 0.35, 9.9, 10.5, 10.9], "optB88-vdW": [0.24, 0.47, 8.6, 9.4, 10.0], "RPBE": [0.23, 0.47, 8.6, 9.4, 9.9], "bonds_at_the_saddle": "Ru–H 2.03 Å", "log10_prefactor": 13.5}, {"step": "2 H* → H2*", "times": "6", "values": "as above"}, {"step": "H2* → H2(g)", "times": "6", "values": "as above"}, {"step": "Ru* → Ru(s)", "times": "2", "reaction_energy_eV": {"rev-vdW-DF2": -1.86, "r²SCAN+rVV10": -1.65, "optB88-vdW": -1.77, "RPBE": -1.63}}, {"step": "2/3 Ru(s) + Si* → 1/3 Ru2Si3(s)", "times": "3", "reaction_energy_eV": {"rev-vdW-DF2": -1.12, "r²SCAN+rVV10": -1.31, "optB88-vdW": -1.09, "RPBE": -1.26}}]}]}, "competing_reactions": {"fastest_steps_of_each_reactant_and_ligand": {"RuH2(PF3)4*": [{"step": "RuH2(PF3)4* → RuH2(PF3)3* + PF3*", "values": "as above"}, {"step": "RuH2(PF3)4* → RuH2(PF3)4(g)", "rev-vdW-DF2": [0.84, 0.84, 10.0, 11.5, 12.5], "r²SCAN+rVV10": [1.14, 1.14, 6.7, 8.8, 10.2], "optB88-vdW": [0.97, 0.97, 8.6, 10.3, 11.5], "RPBE": [-0.96, 0.0, 13.0, 13.1, 13.1], "log10_prefactor": 18.8}, {"step": "RuH2(PF3)4* → RuH(PF3)4* + H*", "rev-vdW-DF2": [-0.16, 0.25, 10.2, 10.6, 11.0], "r²SCAN+rVV10": [-0.18, 0.26, 10.0, 10.5, 10.9], "optB88-vdW": [-0.15, 0.28, 9.8, 10.4, 10.7], "RPBE": [-0.06, 0.34, 9.1, 9.8, 10.2], "bonds_at_the_saddle": "Ru–H 2.68 Å", "log10_prefactor": 12.8}], "SiH4*": [{"step": "SiH4* → SiH3* + H*, with no saddle by assumption", "values": "as above"}, {"step": "SiH4* → SiH3* + H*", "rev-vdW-DF2": [0.0, 0.35, 10.1, 10.7, 11.2], "r²SCAN+rVV10": [0.05, 0.44, 9.2, 9.9, 10.5], "optB88-vdW": [-0.03, 0.36, 10.1, 10.7, 11.2], "RPBE": [0.03, 0.41, 9.6, 10.3, 10.8], "bonds_at_the_saddle": "Si–H 3.26 Å", "log10_prefactor": 13.9}, {"step": "SiH4* → SiH4(g)", "rev-vdW-DF2": [1.57, 1.57, -0.4, 2.4, 4.4], "r²SCAN+rVV10": [1.78, 1.78, -2.7, 0.5, 2.8], "optB88-vdW": [1.37, 1.37, 1.7, 4.2, 5.9], "RPBE": [0.94, 0.94, 6.3, 7.9, 9.1], "log10_prefactor": 16.2}], "PF3*": [{"step": "PF3* → PF3(g)", "values": "as above"}, {"step": "PF3* → PF2* + F*", "rev-vdW-DF2": [0.01, 1.15, 0.7, 2.8, 4.3], "r²SCAN+rVV10": [0.16, 1.37, -1.5, 1.0, 2.7], "optB88-vdW": [-0.08, 1.08, 1.5, 3.5, 4.9], "RPBE": [0.04, 1.24, -0.2, 2.1, 3.7], "log10_prefactor": 13.0}]}, "the_precursor_alone": {"about": "One dose and purge of the precursor on the clean face at 400 °C, in rev-vdW-DF2's simulation.", "gases_given_off_less_taken_up_per_nm2": {"PF3(g)": 390, "RuH2(PF3)4(g)": -99, "H2(g)": 98, "SiHF3(g)": 2.1, "SiF4(g)": 2.1, "SiF2(g)": 0.015}, "left_on_each_nm2": {"P*": 4.8}, "one_of_its_routes": "RuH2(PF3)4(g) → Ru(s) + 4 PF3(g) + H2(g)", "steps": [{"step": "RuH2(PF3)4(g) → RuH2(PF3)4*", "values": "as above"}, {"step": "RuH2(PF3)4* → RuH2(PF3)3* + PF3*", "values": "as above"}, {"step": "RuH2(PF3)3* → RuH(PF3)3* + H*", "values": "as above"}, {"step": "RuH(PF3)3* → Ru(PF3)3* + H*", "rev-vdW-DF2": [0.12, 3.3, 5.2, 6.5], "r²SCAN+rVV10": [0.11, 1.09, 3.0, 4.9, 6.3], "optB88-vdW": [0.12, 1.08, 3.1, 5.0, 6.4], "RPBE": [0.11, 1.0, 4.0, 5.7, 7.0], "bonds_at_the_saddle": "Ru–H 4.34 Å", "log10_prefactor": 14.5}, {"step": "Ru(PF3)3* → Ru(PF3)2* + PF3*", "rev-vdW-DF2": [0.07, 0.92, 2.8, 4.5, 5.7], "r²SCAN+rVV10": [0.14, 1.13, 0.6, 2.7, 4.1], "optB88-vdW": [0.09, 0.87, 3.3, 4.9, 6.1], "RPBE": [0.04, 1.04, 1.5, 3.4, 4.8], "bonds_at_the_saddle": "Ru–P 2.49 Å", "log10_prefactor": 12.6}, {"step": "Ru(PF3)2* → Ru(PF3)* + PF3*", "rev-vdW-DF2": [0.31, -0.7, 1.7, 3.3], "r²SCAN+rVV10": [0.34, 1.45, -2.7, 0.0, 1.9], "optB88-vdW": [0.34, 1.25, -0.4, 1.9, 3.5], "RPBE": [0.26, 1.26, -0.6, 1.8, 3.4], "bonds_at_the_saddle": "Ru–F 3.44 Å", "log10_prefactor": 12.8}, {"step": "Ru(PF3)* → Ru* + PF3*", "rev-vdW-DF2": [0.12, 1.0, 1.3, 3.2, 4.5], "r²SCAN+rVV10": [-0.06, 0.88, 2.6, 4.2, 5.4], "optB88-vdW": [0.14, 0.91, 2.2, 3.9, 5.1], "RPBE": [0.18, 1.32, -2.2, 0.3, 2.0], "bonds_at_the_saddle": "Ru–P 3.15 Å", "log10_prefactor": 11.9}, {"step": "PF3* → PF3(g)", "times": "4", "values": "as above"}, {"step": "2 H* → H2*", "values": "as above"}, {"step": "H2* → H2(g)", "values": "as above"}, {"step": "Ru* → Ru(s)", "values": "as above"}]}, "by_thermodynamics": {"about": "Each reactant's most favourable overall reaction by itself or with the film, whatever its rate, among the calculated solids and this network's gases, by rev-vdW-DF2's free energy at 300 °C.", "RuH2(PF3)4": {"reaction": "3 RuSi(s) + RuH2(PF3)4(g) → 4 RuP(s) + 3 SiF4(g) + H2(g)", "electronic energy, and free energy at 200, 300 and 400 °C with each gas at 1 bar, in eV": {"rev-vdW-DF2": [-8.79, -10.88, -11.28, -11.67], "r²SCAN+rVV10": [-8.93, -11.02, -11.42, -11.82], "optB88-vdW": [-9.21, -11.3, -11.7, -12.09], "RPBE": [-8.19, -10.28, -10.68, -11.07]}, "agreement": "The functionals agree on the sign at 300 °C, where they differ by up to 1.02 eV, or 9% of its mean size."}, "SiH4": {"reaction": "2 RuSi(s) + SiH4(g) → Ru2Si3(s) + 2 H2(g)", "electronic energy, and free energy at 200, 300 and 400 °C with each gas at 1 bar, in eV": {"rev-vdW-DF2": [-0.82, -1.31, -1.4, -1.49], "r²SCAN+rVV10": [-0.67, -1.16, -1.25, -1.34], "optB88-vdW": [-0.82, -1.3, -1.39, -1.49], "RPBE": [-0.56, -1.05, -1.14, -1.23]}, "agreement": "The functionals agree on the sign at 300 °C, where they differ by up to 0.26 eV, or 20% of its mean size."}}, "decomposition_in_the_gas": {"method": "Single points in Gaussian bases in our DFT code, on PBE0-D3(BJ) structures, for the single steps that a search with the learned potential OrbMol-v2 found likeliest. Saddles have transition-state theory's rates, and bonds that break without one a ceiling, from rejoining at every collision. The rates are for 10 Pa of the vapour in 100 Pa of N2, and are forward ones alone, so less is lost where the products rejoin. Surfaces, chains and routes of several steps aren't counted, and can be far faster. Against 5 measured rates of silanes' and aluminium alkyls' eliminations at high pressure, the rates were off by a mean factor of 18.1 in ωB97M-V, 19.8 in PBE0-D3(BJ) and 86.0 in r²SCAN-D4. As free-energy barriers, in ωB97M-V, 8 differences between them of over 0.2 eV (0.68 on average) were 29% off, and 100% had the right sign. So ωB97M-V missed our pass mark (tenfold, with differences under 50% off and 85% right in sign). No transition metal's rate was checked, nor the slowing at low pressure. These rates aren't in the simulation.", "RuH2(PF3)4": {"fastest_at_400_°C": "RuH2(PF3)4 → RuH2(PF3)3 + PF3", "log10 of a ceiling on the calculated channels' forward rate per second at 200, 300 and 400 °C": {"ωB97M-V": [-0.7, 2.8, 5.2], "PBE0-D3(BJ)": [-0.5, 2.6, 4.9], "r²SCAN-D4": [-0.1, 2.9, 5.0], "ωB97M(2)": [-1.4, 1.9, 4.3], "CCSD(T)": [-1.1, 2.2, 4.7]}}, "SiH4": {"fastest_at_400_°C": "SiH4 → SiH2 + H2", "doubts": ["This molecule is one of the check's. At 837 °C and high pressure, ωB97M-V's rate for single molecules is 7.4 times too slow."], "log10 of the calculated channels' forward rate per second at 200, 300 and 400 °C": {"ωB97M-V": [-13.9, -9.4, -6.3], "PBE0-D3(BJ)": [-14.8, -10.2, -6.9], "r²SCAN-D4": [-15.2, -10.5, -7.2], "ωB97M(2)": [-14.9, -10.2, -7.0], "CCSD(T)": [-14.4, -9.8, -6.7]}}}}, "simulated_growth": {"about": "Simulated every 25 °C. Growth is the metal's atoms a nm² in the last cycle, and counts from 0.15. It's unlimited, as in chemical vapour deposition, if it's over 30 or if a dose of the precursor by itself still deposits over a quarter as much after 200 to 1,900 s of it, on the shared steps, which lack any traps or routes that this cycle's add. That deposit may then still be changing, by tenfold or more. What one reactant deposits otherwise is named at about that share, and etching is a net loss of the metal. Such rates assume an endless supply of gas. Self-limited growth needn't be saturated, since the cycle may clear the residues that stop a reactant by itself. A window is where growth is self-limited, the metal's share of the deposit is within 9 at.% of the film's, the precursor doesn't go on depositing with its residues, and no foreign solid is named. One is named only if it's favoured at the end of every dose (in unlimited growth, of the precursor's), among the elements and the incomplete set of compounds, nearly all binary, that were calculated. The face also has to hold over one atom a nm² of each of its foreign elements, even if only in whole ligands, so a solid may be favoured within a window too. Of several, the one that gains most for each of its atoms is named, though another may be more stable. All four functionals put every checked deposition from a halide, a carbonyl or RuO4 too far uphill, by about half of its enthalpy's mean size, so a lack of growth, or etching, may be false even where they agree.", "doubt": "Any metal from the precursor by itself grows at this compound face's rates, though it would soon cover the face, so such growth may be false. Growth counts as self-limited at 575 °C in rev-vdW-DF2, though it's unlimited at a lower temperature. Only thresholds tell the two apart, so it may still rise in step with the dose.", "rev-vdW-DF2": {"°C": [100, 200, 250, 300, 350, 400], "Si in a cycle": [0.41, 0.4], "Ru from the precursor alone": [0, 0.11, 0.11], "the same if its residues can form solids": [0, 1.2, 4.0, 11, 20], "still_changing_in_the_last_cycle": "150 to 650 °C", "at_125_°C_where_the_cycles_give_no_growth": {"most_limiting_step": "RuH(PF3)2* → RuH(PF3)* + PF3*, in the dose and purge of SiH4. Its barrier on the bare face is 0.99 eV. Made ten times faster both ways, it raises the growth a few cycles later from 0.075 to 0.8, the most of 19 tried that pile up no residue. Over the last 20 of 200 more cycles the mean growth is 0.39 with that haste, and 0.072 without."}}, "r²SCAN+rVV10": {"°C": [100, 200, 250, 300, 350, 400], "Ru in a cycle": [0], "Si in a cycle": [0, 1.5], "Ru from the precursor alone": [0, 0, 0.91], "the same if its residues can form solids": [0, 0], "still_changing_in_the_last_cycle": "225 to 650 °C", "at_175_°C_where_the_cycles_give_no_growth": {"most_limiting_step": "RuH(PF3)2* → RuH(PF3)* + PF3*, in the dose and purge of SiH4. Its barrier on the bare face is 1.15 eV. Made ten times faster both ways, it raises the growth a few cycles later from 0.031 to 0.12, the most of 23 tried that pile up no residue. Over the last 20 of 200 more cycles the mean growth is 0.13 with that haste, and 0.032 without."}}, "optB88-vdW": {"°C": [100, 200, 250, 300, 350, 400], "Ru in a cycle": [0.38], "Si in a cycle": [0.59], "Ru from the precursor alone": [0], "the same if its residues can form solids": [0, 0.44, 1.5, 4.5, 13], "still_changing_in_the_last_cycle": "150 to 650 °C", "at_125_°C_where_the_cycles_give_no_growth": {"most_limiting_step": "RuH(PF3)2* → RuH(PF3)* + PF3*, in the dose and purge of SiH4. Its barrier on the bare face is 0.97 eV. Made ten times faster both ways, it raises the growth a few cycles later from 0.085 to 0.5, the most of 21 tried that pile up no residue. Over the last 20 of 200 more cycles the mean growth is 0.32 with that haste, and 0.083 without."}}, "RPBE": {"outcomes": {"50 to 650 °C": "no growth of RuSi"}, "°C": [100, 200, 250, 300, 350, 400], "Ru in a cycle": [0, 0, 0, 0, 0, 0, 0], "Si in a cycle": [0, 0, 0, 0, 0, 0, 0], "Ru from the precursor alone": [0, 0, 0, 0, 0, 0, 0]}}, "one_simulated_cycle": {"about": "Only the largest amounts are given.", "doses": [{"dose": "RuH2(PF3)4", "gases_given_off_less_taken_up": {"PF3(g)": 0.98, "RuH2(PF3)4(g)": -0.38, "H2(g)": 0.38}, "left_after_its_purge": {"P*": 1.2}, "change_in_solids": {"Ru2Si3(s)": 0.051}}, {"dose": "SiH4", "gases_given_off_less_taken_up": {"H2(g)": 1.2, "SiH4(g)": -0.59, "PF3(g)": 0.56}, "left_after_its_purge": {"Ru(PF3)2*": 1.7, "P*": 1.2}}]}, "simulated_window_up_to_400_°C": {"rev-vdW-DF2": "none", "r²SCAN+rVV10": "none", "optB88-vdW": "none", "RPBE": "none", "agreement": "No functional has one.", "rev-vdW-DF2, if every adsorbate crowds every other": "none"}}